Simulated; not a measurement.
{"material": "amorphous Hf₀.₇Sn₀.₃O₁.₇₁N₀.₁₉ on 4H-SiC", "family": "amorphous insulators on GaN and silicon carbide", "design": {"channel": "4H-SiC", "host": "Hf", "guest": "Sn", "share": 0.3, "nitrogen": 0.1}, "what": "one periodic stack of amorphous Hf₀.₇Sn₀.₃O₁.₇₁N₀.₁₉ and 4H-SiC(0001), with two interfaces", "formula": "Hf23Sn10C120H24N8O66Si120", "method": "Quenched from the melt with the learned potential PET-MAD, and partly relaxed in r²SCAN with the channel's inner planes held. The barriers use this stack's line-up, HSE06 edges for the channel, and dielectric-dependent PBE0 edges for the vibrating glass. The channel is two mirrored halves, whose backs are capped with hydrogen and face each other across a gap.", "check_against_measurements": {"summary": "Barriers for holes were compared with 18 photoemission values from three groups, mostly of simple oxides on GaN. A change of insulator within one group's values was 0.63 eV off, against 1.03 eV for predicting no change, but among the metal oxides alone it was hardly better than predicting no change. Barriers for electrons failed the same check (1.6 eV off, no better than no change), and oxynitrides, the interface's own dipole and the other properties are unchecked.", "properties": {"barrier for holes": {"bar": "missed, with an error in a change of 0.63 eV, where 0.5 was allowed and predicting no change gives 1.03", "least_change_taken_as_resolved": "0.65 eV"}}, "failed": {"barrier for electrons": "an error in a change of 1.63 eV, against a bar of 0.50 and 1.60 for predicting no change"}}, "known_limit": "Against 12 measured cases on GaN and SiC, ten of this method's conduction edges were within about 0.8 eV, as often high as low. MgO's was about 3 eV too low, and that of an oxide of Al and Ti 1.5 eV too high. So a change in the barrier for electrons between insulators was no better than predicting none.", "caveats": ["By our own rule, a cell is partly crystallised if its cations' strongest Bragg peak is over half a perfect crystal's. Glassy ones have 0.15 to 0.4 of it, and some lie between.", "The hybrid's gaps of these glasses can miss those of real films by about 2 eV either way. Silica's is 9.9 eV against a measured 8.9 (Afanas'ev and Stesmans, 2000), and MgO's barriers on GaN are 2.3 eV for holes and 0.1 for electrons, against a measured 1.2 and 2.8 (Supardan and colleagues, 2019)."], "against_photoemission": "This very pair wasn't compared. In the check's HfO₂ on 4H-SiC, the insulator's conduction edge over the channel's valence edge is 0.23 eV above one group's measured value, and the barrier for holes is 0.57 eV above one group's measured value. Nitrogen moves the valence edge, and this design may miss by another amount.", "quench_ps": 13.8, "partly_crystallised": false, "strongest_bragg_peak_of_the_cations": 0.276, "barriers_ev": {"electrons": -0.965, "holes": 2.217}, "r2scan_gap_at_one_k_point_ev": 0.923, "largest_force_left_ev_angstrom": 0.738, "structure_from_learned_potential": {"lattice_angstrom": [[9.228, 5.328, 0.0], [-9.228, 5.328, 0.0], [0.0, 0.0, 43.795]], "sites_fractional": [["Si", 0.9996, 0.4977, 0.6267], ["Si", 0.1605, 0.8292, 0.6274], ["Si", 0.9948, 0.9971, 0.6251], ["Si", 0.166, 0.3292, 0.6271], ["Si", 0.3309, 0.6651, 0.6251], ["Si", 0.3289, 0.1661, 0.6262], ["Si", 0.4987, 0.4998, 0.6257], ["Si", 0.6655, 0.8339, 0.6268], ["Si", 0.4974, 0.9957, 0.6257], ["Si", 0.6647, 0.3283, 0.6271], ["Si", 0.8303, 0.6641, 0.6254], ["Si", 0.8325, 0.1628, 0.6264], ["C", 0.164, 0.6655, 0.6117], ["C", 0.3289, 0.9974, 0.6123], ["C", 0.1641, 0.1636, 0.6109], ["C", 0.332, 0.4978, 0.6113], ["C", 0.4989, 0.8314, 0.6109], ["C", 0.499, 0.3322, 0.612], ["C", 0.6651, 0.6664, 0.6115], ["C", 0.8292, 0.997, 0.6105], ["C", 0.6648, 0.164, 0.6114], ["C", 0.8312, 0.4967, 0.6118], ["C", 0.9969, 0.8298, 0.6112], ["C", 0.0003, 0.3321, 0.6119], ["Si", 0.1659, 0.6665, 0.5687], ["Si", 0.3321, 0.9993, 0.569], ["Si", 0.1662, 0.1663, 0.5684], ["Si", 0.333, 0.4994, 0.5686], ["Si", 0.5003, 0.8333, 0.5684], ["Si", 0.5, 0.3332, 0.5688], ["Si", 0.6664, 0.6669, 0.5685], ["Si", 0.8322, 0.9994, 0.5683], ["Si", 0.6665, 0.1664, 0.5687], ["Si", 0.8328, 0.499, 0.5688], ["Si", 0.9996, 0.8326, 0.5685], ["Si", 0.0002, 0.3332, 0.569], ["C", 0.1667, 0.5, 0.554], ["C", 0.3333, 0.8333, 0.554], ["C", 0.1667, 1.0, 0.554], ["C", 0.3333, 0.3333, 0.554], ["C", 0.5, 0.6667, 0.554], ["C", 0.5, 0.1667, 0.554], ["C", 0.6667, 0.5, 0.554], ["C", 0.8333, 0.8333, 0.554], ["C", 0.6667, 1.0, 0.554], ["C", 0.8333, 0.3333, 0.554], ["C", 0.0, 0.6667, 0.554], ["C", 0.0, 0.1667, 0.554], ["Si", 0.1667, 0.5, 0.5108], ["Si", 0.3333, 0.8333, 0.5108], ["Si", 0.1667, 1.0, 0.5108], ["Si", 0.3333, 0.3333, 0.5108], ["Si", 0.5, 0.6667, 0.5108], ["Si", 0.5, 0.1667, 0.5108], ["Si", 0.6667, 0.5, 0.5108], ["Si", 0.8333, 0.8333, 0.5108], ["Si", 0.6667, 1.0, 0.5108], ["Si", 0.8333, 0.3333, 0.5108], ["Si", 0.0, 0.6667, 0.5108], ["Si", 0.0, 0.1667, 0.5108], ["C", 0.1667, 0.6667, 0.4964], ["C", 0.3333, 0.0, 0.4964], ["C", 0.1667, 0.1667, 0.4964], ["C", 0.3333, 0.5, 0.4964], ["C", 0.5, 0.8333, 0.4964], ["C", 0.5, 0.3333, 0.4964], ["C", 0.6667, 0.6667, 0.4964], ["C", 0.8333, 0.0, 0.4964], ["C", 0.6667, 0.1667, 0.4964], ["C", 0.8333, 0.5, 0.4964], ["C", 0.0, 0.8333, 0.4964], ["C", 0.0, 0.3333, 0.4964], ["Si", 0.1667, 0.6667, 0.4532], ["Si", 0.3333, 0.0, 0.4532], ["Si", 0.1667, 0.1667, 0.4532], ["Si", 0.3333, 0.5, 0.4532], ["Si", 0.5, 0.8333, 0.4532], ["Si", 0.5, 0.3333, 0.4532], ["Si", 0.6667, 0.6667, 0.4532], ["Si", 0.8333, 0.0, 0.4532], ["Si", 0.6667, 0.1667, 0.4532], ["Si", 0.8333, 0.5, 0.4532], ["Si", 0.0, 0.8333, 0.4532], ["Si", 0.0, 0.3333, 0.4532], ["C", 1.0, 0.5, 0.439], ["C", 0.1667, 0.8333, 0.439], ["C", 0.0, 0.0, 0.439], ["C", 0.1667, 0.3333, 0.439], ["C", 0.3333, 0.6667, 0.439], ["C", 0.3333, 0.1667, 0.439], ["C", 0.5, 0.5, 0.439], ["C", 0.6667, 0.8333, 0.439], ["C", 0.5, 1.0, 0.439], ["C", 0.6667, 0.3333, 0.439], ["C", 0.8333, 0.6667, 0.439], ["C", 0.8333, 0.1667, 0.439], ["Si", 1.0, 0.5, 0.3958], ["Si", 0.1667, 0.8333, 0.3958], ["Si", 0.0, 0.0, 0.3958], ["Si", 0.1667, 0.3333, 0.3958], ["Si", 0.3333, 0.6667, 0.3958], ["Si", 0.3333, 0.1667, 0.3958], ["Si", 0.5, 0.5, 0.3958], ["Si", 0.6667, 0.8333, 0.3958], ["Si", 0.5, 1.0, 0.3958], ["Si", 0.6667, 0.3333, 0.3958], ["Si", 0.8333, 0.6667, 0.3958], ["Si", 0.8333, 0.1667, 0.3958], ["C", 0.1667, 0.6667, 0.3814], ["C", 0.3333, 0.0, 0.3814], ["C", 0.1667, 0.1667, 0.3814], ["C", 0.3333, 0.5, 0.3814], ["C", 0.5, 0.8333, 0.3814], ["C", 0.5, 0.3333, 0.3814], ["C", 0.6667, 0.6667, 0.3814], ["C", 0.8333, 0.0, 0.3814], ["C", 0.6667, 0.1667, 0.3814], ["C", 0.8333, 0.5, 0.3814], ["C", 0.0, 0.8333, 0.3814], ["C", 0.0, 0.3333, 0.3814], ["H", 0.1667, 0.6667, 0.3569], ["H", 0.3333, 0.0, 0.3569], ["H", 0.1667, 0.1667, 0.3569], ["H", 0.3333, 0.5, 0.3569], ["H", 0.5, 0.8333, 0.3569], ["H", 0.5, 0.3333, 0.3569], ["H", 0.6667, 0.6667, 0.3569], ["H", 0.8333, 0.0, 0.3569], ["H", 0.6667, 0.1667, 0.3569], ["H", 0.8333, 0.5, 0.3569], ["H", 0.0, 0.8333, 0.3569], ["H", 0.0, 0.3333, 0.3569], ["Si", 0.0036, 0.5106, 0.0009], ["Si", 0.1709, 0.8384, 0.9986], ["Si", 0.0016, 0.0018, 0.0003], ["Si", 0.17, 0.339, 0.0004], ["Si", 0.3344, 0.6684, 0.9984], ["Si", 0.3347, 0.1729, 0.9987], ["Si", 0.5005, 0.5064, 0.9984], ["Si", 0.6718, 0.8461, 0.9982], ["Si", 0.5048, 0.0097, 0.9987], ["Si", 0.6688, 0.3412, 0.0012], ["Si", 0.8379, 0.6724, 0.0007], ["Si", 0.841, 0.1798, 0.002], ["C", 0.172, 0.6744, 0.0141], ["C", 0.3363, 0.0057, 0.013], ["C", 0.168, 0.1702, 0.0142], ["C", 0.3357, 0.5053, 0.0143], ["C", 0.5009, 0.8387, 0.0126], ["C", 0.4996, 0.3388, 0.0139], ["C", 0.6691, 0.6744, 0.0127], ["C", 0.8379, 0.0076, 0.0146], ["C", 0.6687, 0.1722, 0.015], ["C", 0.8359, 0.5058, 0.0157], ["C", 0.0055, 0.8382, 0.0147], ["C", 0.0068, 0.3445, 0.0152], ["Si", 0.1679, 0.6682, 0.0572], ["Si", 0.3338, 0.0008, 0.0568], ["Si", 0.167, 0.1672, 0.0572], ["Si", 0.3338, 0.501, 0.0572], ["Si", 0.5, 0.8341, 0.0565], ["Si", 0.4994, 0.3342, 0.057], ["Si", 0.6667, 0.6681, 0.0566], ["Si", 0.834, 0.0008, 0.0574], ["Si", 0.6665, 0.1671, 0.0577], ["Si", 0.8338, 0.5008, 0.0579], ["Si", 0.0014, 0.8341, 0.0575], ["Si", 0.0014, 0.3355, 0.0578], ["C", 0.1667, 0.5, 0.0717], ["C", 0.3333, 0.8333, 0.0717], ["C", 0.1667, 1.0, 0.0717], ["C", 0.3333, 0.3333, 0.0717], ["C", 0.5, 0.6667, 0.0717], ["C", 0.5, 0.1667, 0.0717], ["C", 0.6667, 0.5, 0.0717], ["C", 0.8333, 0.8333, 0.0717], ["C", 0.6667, 1.0, 0.0717], ["C", 0.8333, 0.3333, 0.0717], ["C", 0.0, 0.6667, 0.0717], ["C", 0.0, 0.1667, 0.0717], ["Si", 0.1667, 0.5, 0.115], ["Si", 0.3333, 0.8333, 0.115], ["Si", 0.1667, 1.0, 0.115], ["Si", 0.3333, 0.3333, 0.115], ["Si", 0.5, 0.6667, 0.115], ["Si", 0.5, 0.1667, 0.115], ["Si", 0.6667, 0.5, 0.115], ["Si", 0.8333, 0.8333, 0.115], ["Si", 0.6667, 1.0, 0.115], ["Si", 0.8333, 0.3333, 0.115], ["Si", 0.0, 0.6667, 0.115], ["Si", 0.0, 0.1667, 0.115], ["C", 0.1667, 0.6667, 0.1294], ["C", 0.3333, 0.0, 0.1294], ["C", 0.1667, 0.1667, 0.1294], ["C", 0.3333, 0.5, 0.1294], ["C", 0.5, 0.8333, 0.1294], ["C", 0.5, 0.3333, 0.1294], ["C", 0.6667, 0.6667, 0.1294], ["C", 0.8333, 0.0, 0.1294], ["C", 0.6667, 0.1667, 0.1294], ["C", 0.8333, 0.5, 0.1294], ["C", 0.0, 0.8333, 0.1294], ["C", 0.0, 0.3333, 0.1294], ["Si", 0.1667, 0.6667, 0.1725], ["Si", 0.3333, 0.0, 0.1725], ["Si", 0.1667, 0.1667, 0.1725], ["Si", 0.3333, 0.5, 0.1725], ["Si", 0.5, 0.8333, 0.1725], ["Si", 0.5, 0.3333, 0.1725], ["Si", 0.6667, 0.6667, 0.1725], ["Si", 0.8333, 0.0, 0.1725], ["Si", 0.6667, 0.1667, 0.1725], ["Si", 0.8333, 0.5, 0.1725], ["Si", 0.0, 0.8333, 0.1725], ["Si", 0.0, 0.3333, 0.1725], ["C", 1.0, 0.5, 0.1867], ["C", 0.1667, 0.8333, 0.1867], ["C", 0.0, 0.0, 0.1867], ["C", 0.1667, 0.3333, 0.1867], ["C", 0.3333, 0.6667, 0.1867], ["C", 0.3333, 0.1667, 0.1867], ["C", 0.5, 0.5, 0.1867], ["C", 0.6667, 0.8333, 0.1867], ["C", 0.5, 1.0, 0.1867], ["C", 0.6667, 0.3333, 0.1867], ["C", 0.8333, 0.6667, 0.1867], ["C", 0.8333, 0.1667, 0.1867], ["Si", 1.0, 0.5, 0.23], ["Si", 0.1667, 0.8333, 0.23], ["Si", 0.0, 0.0, 0.23], ["Si", 0.1667, 0.3333, 0.23], ["Si", 0.3333, 0.6667, 0.23], ["Si", 0.3333, 0.1667, 0.23], ["Si", 0.5, 0.5, 0.23], ["Si", 0.6667, 0.8333, 0.23], ["Si", 0.5, 1.0, 0.23], ["Si", 0.6667, 0.3333, 0.23], ["Si", 0.8333, 0.6667, 0.23], ["Si", 0.8333, 0.1667, 0.23], ["C", 0.1667, 0.6667, 0.2444], ["C", 0.3333, 0.0, 0.2444], ["C", 0.1667, 0.1667, 0.2444], ["C", 0.3333, 0.5, 0.2444], ["C", 0.5, 0.8333, 0.2444], ["C", 0.5, 0.3333, 0.2444], ["C", 0.6667, 0.6667, 0.2444], ["C", 0.8333, 0.0, 0.2444], ["C", 0.6667, 0.1667, 0.2444], ["C", 0.8333, 0.5, 0.2444], ["C", 0.0, 0.8333, 0.2444], ["C", 0.0, 0.3333, 0.2444], ["H", 0.1667, 0.6667, 0.2688], ["H", 0.3333, 0.0, 0.2688], ["H", 0.1667, 0.1667, 0.2688], ["H", 0.3333, 0.5, 0.2688], ["H", 0.5, 0.8333, 0.2688], ["H", 0.5, 0.3333, 0.2688], ["H", 0.6667, 0.6667, 0.2688], ["H", 0.8333, 0.0, 0.2688], ["H", 0.6667, 0.1667, 0.2688], ["H", 0.8333, 0.5, 0.2688], ["H", 0.0, 0.8333, 0.2688], ["H", 0.0, 0.3333, 0.2688], ["Hf", 0.0374, 0.718, 0.8545], ["O", 0.8216, 0.6553, 0.6631], ["O", 0.5934, 0.1581, 0.7281], ["O", 0.1475, 0.8214, 0.6647], ["O", 0.7252, 0.2496, 0.9141], ["Hf", 0.149, 0.0221, 0.8178], ["O", 0.8136, 0.5943, 0.9102], ["O", 0.8561, 0.6808, 0.9641], ["O", 0.0174, 0.4686, 0.912], ["Hf", 0.8742, 0.028, 0.6954], ["O", 0.6762, 0.3565, 0.9648], ["O", 0.0512, 0.5463, 0.8494], ["O", 0.2955, 0.2101, 0.8339], ["O", 0.5462, 0.701, 0.9046], ["Sn", 0.6077, 0.7324, 0.7571], ["O", 0.0833, 0.7508, 0.9014], ["O", 0.6254, 0.3271, 0.8475], ["O", 0.0885, 0.7786, 0.7381], ["O", 0.9396, 0.8714, 0.7136], ["O", 0.6795, 0.8121, 0.8527], ["O", 0.6688, 0.9076, 0.7873], ["O", 0.7247, 0.9336, 0.7304], ["N", 0.6589, 0.3207, 0.6667], ["Hf", 0.481, 0.6798, 0.6913], ["O", 0.2321, 0.9062, 0.8421], ["O", 0.852, 0.2044, 0.9656], ["O", 0.5325, 0.4561, 0.8997], ["O", 0.9976, 0.4999, 0.6641], ["Sn", 0.2512, 0.5625, 0.748], ["Hf", 0.8286, 0.444, 0.9333], ["Sn", 0.0473, 0.6715, 0.7764], ["Hf", 0.9712, 0.8148, 0.9298], ["O", 0.5159, 0.0303, 0.9605], ["Hf", 0.6896, 0.6504, 0.8817], ["O", 0.1601, 0.017, 0.9151], ["Sn", 0.8442, 0.3277, 0.6887], ["O", 0.4942, 0.5106, 0.9615], ["O", 0.0068, 0.9939, 0.7812], ["Hf", 0.6645, 0.1791, 0.8706], ["N", 0.412, 0.5612, 0.7743], ["Hf", 0.7102, 0.0556, 0.9373], ["O", 0.4873, 0.99, 0.6626], ["Hf", 0.1134, 0.0051, 0.7427], ["O", 0.8883, 0.4879, 0.7964], ["O", 0.9798, 0.9884, 0.6611], ["Hf", 0.445, 0.1827, 0.7579], ["O", 0.1812, 0.3214, 0.6632], ["Hf", 0.4799, 0.8164, 0.8778], ["N", 0.97, 0.9938, 0.8419], ["Hf", 0.3847, 0.9109, 0.8107], ["Sn", 0.099, 0.4022, 0.8782], ["O", 0.5224, 0.5089, 0.8406], ["N", 0.8863, 0.2433, 0.8572], ["O", 0.2743, 0.0095, 0.7829], ["O", 0.8649, 0.2203, 0.7235], ["Hf", 0.9651, 0.358, 0.817], ["Hf", 0.6549, 0.4929, 0.6944], ["O", 0.0076, 0.5331, 0.9638], ["Hf", 0.6977, 0.5019, 0.8103], ["O", 0.1736, 0.3332, 0.9632], ["O", 0.3003, 0.0358, 0.7183], ["Hf", 0.4371, 0.3042, 0.8663], ["Sn", 0.3967, 0.5112, 0.9231], ["O", 0.8195, 0.634, 0.8493], ["O", 0.3341, 0.1759, 0.6637], ["O", 0.4403, 0.7509, 0.7301], ["O", 0.5727, 0.3563, 0.7813], ["O", 0.0024, 0.9905, 0.9628], ["N", 0.7307, 0.6814, 0.7867], ["Sn", 0.8141, 0.87, 0.8105], ["O", 0.6591, 0.8304, 0.6644], ["N", 0.6659, 0.998, 0.893], ["O", 0.393, 0.73, 0.8363], ["N", 0.2396, 0.33, 0.8977], ["O", 0.5304, 0.0595, 0.7815], ["O", 0.3246, 0.4837, 0.7112], ["O", 0.0171, 0.7782, 0.8097], ["O", 0.8648, 0.2085, 0.7875], ["Sn", 0.8502, 0.0145, 0.8746], ["O", 0.509, 0.5107, 0.6635], ["Hf", 0.2732, 0.2845, 0.7009], ["O", 0.4862, 0.3215, 0.7132], ["O", 0.6287, 0.6416, 0.7171], ["Hf", 0.1851, 0.6658, 0.9286], ["O", 0.3262, 0.1656, 0.9611], ["O", 0.5207, 0.0003, 0.8472], ["O", 0.6809, 0.8829, 0.9618], ["O", 0.8499, 0.8465, 0.9009], ["Hf", 0.7138, 0.0901, 0.7568], ["Hf", 0.3509, 0.033, 0.9285], ["O", 0.1725, 0.4044, 0.8299], ["O", 0.0718, 0.1414, 0.7148], ["O", 0.848, 0.5209, 0.7115], ["Hf", 0.47, 0.125, 0.6906], ["O", 0.3195, 0.652, 0.9608], ["O", 0.337, 0.6677, 0.6617], ["O", 0.9356, 0.128, 0.9149], ["O", 0.3654, 0.8629, 0.9111], ["N", 0.8366, 0.1578, 0.6646], ["O", 0.2457, 0.723, 0.7889], ["Hf", 0.1235, 0.1745, 0.9325], ["O", 0.2745, 0.219, 0.75], ["Sn", 0.3784, 0.5512, 0.8183], ["Sn", 0.9897, 0.7299, 0.6955], ["O", 0.2801, 0.6028, 0.8954], ["O", 0.4545, 0.1549, 0.893], ["O", 0.1772, 0.8378, 0.9599]]}, "structure_after_r2scan": {"lattice_angstrom": [[9.228, 5.328, 0.0], [-9.228, 5.328, 0.0], [0.0, 0.0, 43.795]], "sites_fractional": [["Si", 0.999, 0.4973, 0.6269], ["Si", 0.1604, 0.8283, 0.6272], ["Si", 0.9954, 0.9959, 0.6246], ["Si", 0.1671, 0.3296, 0.6271], ["Si", 0.3308, 0.6639, 0.6248], ["Si", 0.3285, 0.1649, 0.6266], ["Si", 0.4975, 0.4999, 0.6258], ["Si", 0.6667, 0.8346, 0.6257], ["Si", 0.4974, 0.9954, 0.6254], ["Si", 0.6639, 0.3267, 0.6269], ["Si", 0.8295, 0.6625, 0.6253], ["Si", 0.833, 0.1627, 0.6261], ["C", 0.164, 0.6646, 0.6121], ["C", 0.3292, 0.997, 0.6127], ["C", 0.1642, 0.1634, 0.6113], ["C", 0.3314, 0.4971, 0.6114], ["C", 0.4987, 0.8308, 0.611], ["C", 0.4981, 0.332, 0.6126], ["C", 0.6646, 0.6656, 0.6118], ["C", 0.8307, 0.9974, 0.6104], ["C", 0.6647, 0.1629, 0.6115], ["C", 0.8308, 0.4958, 0.612], ["C", 0.9966, 0.8287, 0.6114], ["C", 0.0009, 0.3323, 0.6123], ["Si", 0.1658, 0.6662, 0.5686], ["Si", 0.332, 0.9994, 0.5689], ["Si", 0.1664, 0.1663, 0.5684], ["Si", 0.3329, 0.4992, 0.5684], ["Si", 0.5003, 0.8333, 0.5682], ["Si", 0.4998, 0.3332, 0.5688], ["Si", 0.6663, 0.6667, 0.5684], ["Si", 0.8325, 0.9996, 0.568], ["Si", 0.6665, 0.1663, 0.5685], ["Si", 0.8328, 0.4989, 0.5686], ["Si", 0.9995, 0.8322, 0.5683], ["Si", 0.0005, 0.3334, 0.5689], ["C", 0.1667, 0.5, 0.554], ["C", 0.3333, 0.8333, 0.554], ["C", 0.1667, 1.0, 0.554], ["C", 0.3333, 0.3333, 0.554], ["C", 0.5, 0.6667, 0.554], ["C", 0.5, 0.1667, 0.554], ["C", 0.6667, 0.5, 0.554], ["C", 0.8333, 0.8333, 0.554], ["C", 0.6667, 1.0, 0.554], ["C", 0.8333, 0.3333, 0.554], ["C", 0.0, 0.6667, 0.554], ["C", 0.0, 0.1667, 0.554], ["Si", 0.1667, 0.5, 0.5108], ["Si", 0.3333, 0.8333, 0.5108], ["Si", 0.1667, 1.0, 0.5108], ["Si", 0.3333, 0.3333, 0.5108], ["Si", 0.5, 0.6667, 0.5108], ["Si", 0.5, 0.1667, 0.5108], ["Si", 0.6667, 0.5, 0.5108], ["Si", 0.8333, 0.8333, 0.5108], ["Si", 0.6667, 1.0, 0.5108], ["Si", 0.8333, 0.3333, 0.5108], ["Si", 0.0, 0.6667, 0.5108], ["Si", 0.0, 0.1667, 0.5108], ["C", 0.1667, 0.6667, 0.4964], ["C", 0.3333, 0.0, 0.4964], ["C", 0.1667, 0.1667, 0.4964], ["C", 0.3333, 0.5, 0.4964], ["C", 0.5, 0.8333, 0.4964], ["C", 0.5, 0.3333, 0.4964], ["C", 0.6667, 0.6667, 0.4964], ["C", 0.8333, 0.0, 0.4964], ["C", 0.6667, 0.1667, 0.4964], ["C", 0.8333, 0.5, 0.4964], ["C", 0.0, 0.8333, 0.4964], ["C", 0.0, 0.3333, 0.4964], ["Si", 0.1667, 0.6667, 0.4532], ["Si", 0.3333, 0.0, 0.4532], ["Si", 0.1667, 0.1667, 0.4532], ["Si", 0.3333, 0.5, 0.4532], ["Si", 0.5, 0.8333, 0.4532], ["Si", 0.5, 0.3333, 0.4532], ["Si", 0.6667, 0.6667, 0.4532], ["Si", 0.8333, 0.0, 0.4532], ["Si", 0.6667, 0.1667, 0.4532], ["Si", 0.8333, 0.5, 0.4532], ["Si", 0.0, 0.8333, 0.4532], ["Si", 0.0, 0.3333, 0.4532], ["C", 1.0, 0.5, 0.439], ["C", 0.1667, 0.8333, 0.439], ["C", 0.0, 0.0, 0.439], ["C", 0.1667, 0.3333, 0.439], ["C", 0.3333, 0.6667, 0.439], ["C", 0.3333, 0.1667, 0.439], ["C", 0.5, 0.5, 0.439], ["C", 0.6667, 0.8333, 0.439], ["C", 0.5, 1.0, 0.439], ["C", 0.6667, 0.3333, 0.439], ["C", 0.8333, 0.6667, 0.439], ["C", 0.8333, 0.1667, 0.439], ["Si", 1.0, 0.5, 0.3958], ["Si", 0.1667, 0.8333, 0.3958], ["Si", 0.0, 0.0, 0.3958], ["Si", 0.1667, 0.3333, 0.3958], ["Si", 0.3333, 0.6667, 0.3958], ["Si", 0.3333, 0.1667, 0.3958], ["Si", 0.5, 0.5, 0.3958], ["Si", 0.6667, 0.8333, 0.3958], ["Si", 0.5, 1.0, 0.3958], ["Si", 0.6667, 0.3333, 0.3958], ["Si", 0.8333, 0.6667, 0.3958], ["Si", 0.8333, 0.1667, 0.3958], ["C", 0.1667, 0.6667, 0.3814], ["C", 0.3333, 0.0, 0.3814], ["C", 0.1667, 0.1667, 0.3814], ["C", 0.3333, 0.5, 0.3814], ["C", 0.5, 0.8333, 0.3814], ["C", 0.5, 0.3333, 0.3814], ["C", 0.6667, 0.6667, 0.3814], ["C", 0.8333, 0.0, 0.3814], ["C", 0.6667, 0.1667, 0.3814], ["C", 0.8333, 0.5, 0.3814], ["C", 0.0, 0.8333, 0.3814], ["C", 0.0, 0.3333, 0.3814], ["H", 0.1667, 0.6667, 0.3569], ["H", 0.3333, 0.0, 0.3569], ["H", 0.1667, 0.1667, 0.3569], ["H", 0.3333, 0.5, 0.3569], ["H", 0.5, 0.8333, 0.3569], ["H", 0.5, 0.3333, 0.3569], ["H", 0.6667, 0.6667, 0.3569], ["H", 0.8333, 0.0, 0.3569], ["H", 0.6667, 0.1667, 0.3569], ["H", 0.8333, 0.5, 0.3569], ["H", 0.0, 0.8333, 0.3569], ["H", 0.0, 0.3333, 0.3569], ["Si", 0.0031, 0.5081, 0.0012], ["Si", 0.1706, 0.836, 0.9991], ["Si", 0.0006, 0.9993, 0.0004], ["Si", 0.1697, 0.3368, 0.0002], ["Si", 0.3343, 0.6667, 0.9992], ["Si", 0.3346, 0.1707, 0.9988], ["Si", 0.5001, 0.5045, 0.9984], ["Si", 0.6705, 0.8425, 0.9987], ["Si", 0.5045, 0.007, 0.9994], ["Si", 0.6689, 0.3388, 0.0012], ["Si", 0.8368, 0.6702, 0.0008], ["Si", 0.8401, 0.176, 0.0017], ["C", 0.1711, 0.6719, 0.0144], ["C", 0.3361, 0.004, 0.0131], ["C", 0.1675, 0.168, 0.0139], ["C", 0.3353, 0.5027, 0.0143], ["C", 0.5006, 0.8367, 0.013], ["C", 0.4998, 0.337, 0.0136], ["C", 0.6684, 0.672, 0.0128], ["C", 0.8371, 0.0048, 0.0146], ["C", 0.6689, 0.1703, 0.0149], ["C", 0.8353, 0.5037, 0.0155], ["C", 0.0046, 0.8358, 0.0146], ["C", 0.0057, 0.3415, 0.0148], ["Si", 0.1676, 0.6678, 0.0575], ["Si", 0.3337, 0.0005, 0.057], ["Si", 0.1668, 0.1668, 0.0572], ["Si", 0.3337, 0.5005, 0.0573], ["Si", 0.4999, 0.8338, 0.0568], ["Si", 0.4994, 0.3339, 0.057], ["Si", 0.6666, 0.6676, 0.0567], ["Si", 0.8339, 0.0005, 0.0575], ["Si", 0.6667, 0.1669, 0.0577], ["Si", 0.8337, 0.5005, 0.0579], ["Si", 0.0012, 0.8337, 0.0575], ["Si", 0.0013, 0.335, 0.0577], ["C", 0.1667, 0.5, 0.0717], ["C", 0.3333, 0.8333, 0.0717], ["C", 0.1667, 1.0, 0.0717], ["C", 0.3333, 0.3333, 0.0717], ["C", 0.5, 0.6667, 0.0717], ["C", 0.5, 0.1667, 0.0717], ["C", 0.6667, 0.5, 0.0717], ["C", 0.8333, 0.8333, 0.0717], ["C", 0.6667, 1.0, 0.0717], ["C", 0.8333, 0.3333, 0.0717], ["C", 0.0, 0.6667, 0.0717], ["C", 0.0, 0.1667, 0.0717], ["Si", 0.1667, 0.5, 0.115], ["Si", 0.3333, 0.8333, 0.115], ["Si", 0.1667, 1.0, 0.115], ["Si", 0.3333, 0.3333, 0.115], ["Si", 0.5, 0.6667, 0.115], ["Si", 0.5, 0.1667, 0.115], ["Si", 0.6667, 0.5, 0.115], ["Si", 0.8333, 0.8333, 0.115], ["Si", 0.6667, 1.0, 0.115], ["Si", 0.8333, 0.3333, 0.115], ["Si", 0.0, 0.6667, 0.115], ["Si", 0.0, 0.1667, 0.115], ["C", 0.1667, 0.6667, 0.1294], ["C", 0.3333, 0.0, 0.1294], ["C", 0.1667, 0.1667, 0.1294], ["C", 0.3333, 0.5, 0.1294], ["C", 0.5, 0.8333, 0.1294], ["C", 0.5, 0.3333, 0.1294], ["C", 0.6667, 0.6667, 0.1294], ["C", 0.8333, 0.0, 0.1294], ["C", 0.6667, 0.1667, 0.1294], ["C", 0.8333, 0.5, 0.1294], ["C", 0.0, 0.8333, 0.1294], ["C", 0.0, 0.3333, 0.1294], ["Si", 0.1667, 0.6667, 0.1725], ["Si", 0.3333, 0.0, 0.1725], ["Si", 0.1667, 0.1667, 0.1725], ["Si", 0.3333, 0.5, 0.1725], ["Si", 0.5, 0.8333, 0.1725], ["Si", 0.5, 0.3333, 0.1725], ["Si", 0.6667, 0.6667, 0.1725], ["Si", 0.8333, 0.0, 0.1725], ["Si", 0.6667, 0.1667, 0.1725], ["Si", 0.8333, 0.5, 0.1725], ["Si", 0.0, 0.8333, 0.1725], ["Si", 0.0, 0.3333, 0.1725], ["C", 1.0, 0.5, 0.1867], ["C", 0.1667, 0.8333, 0.1867], ["C", 0.0, 0.0, 0.1867], ["C", 0.1667, 0.3333, 0.1867], ["C", 0.3333, 0.6667, 0.1867], ["C", 0.3333, 0.1667, 0.1867], ["C", 0.5, 0.5, 0.1867], ["C", 0.6667, 0.8333, 0.1867], ["C", 0.5, 1.0, 0.1867], ["C", 0.6667, 0.3333, 0.1867], ["C", 0.8333, 0.6667, 0.1867], ["C", 0.8333, 0.1667, 0.1867], ["Si", 1.0, 0.5, 0.23], ["Si", 0.1667, 0.8333, 0.23], ["Si", 0.0, 0.0, 0.23], ["Si", 0.1667, 0.3333, 0.23], ["Si", 0.3333, 0.6667, 0.23], ["Si", 0.3333, 0.1667, 0.23], ["Si", 0.5, 0.5, 0.23], ["Si", 0.6667, 0.8333, 0.23], ["Si", 0.5, 1.0, 0.23], ["Si", 0.6667, 0.3333, 0.23], ["Si", 0.8333, 0.6667, 0.23], ["Si", 0.8333, 0.1667, 0.23], ["C", 0.1667, 0.6667, 0.2444], ["C", 0.3333, 0.0, 0.2444], ["C", 0.1667, 0.1667, 0.2444], ["C", 0.3333, 0.5, 0.2444], ["C", 0.5, 0.8333, 0.2444], ["C", 0.5, 0.3333, 0.2444], ["C", 0.6667, 0.6667, 0.2444], ["C", 0.8333, 0.0, 0.2444], ["C", 0.6667, 0.1667, 0.2444], ["C", 0.8333, 0.5, 0.2444], ["C", 0.0, 0.8333, 0.2444], ["C", 0.0, 0.3333, 0.2444], ["H", 0.1667, 0.6667, 0.2688], ["H", 0.3333, 0.0, 0.2688], ["H", 0.1667, 0.1667, 0.2688], ["H", 0.3333, 0.5, 0.2688], ["H", 0.5, 0.8333, 0.2688], ["H", 0.5, 0.3333, 0.2688], ["H", 0.6667, 0.6667, 0.2688], ["H", 0.8333, 0.0, 0.2688], ["H", 0.6667, 0.1667, 0.2688], ["H", 0.8333, 0.5, 0.2688], ["H", 0.0, 0.8333, 0.2688], ["H", 0.0, 0.3333, 0.2688], ["Hf", 0.0411, 0.7082, 0.8564], ["O", 0.8179, 0.6499, 0.6635], ["O", 0.5971, 0.1556, 0.7283], ["O", 0.1484, 0.8199, 0.665], ["O", 0.7262, 0.2412, 0.9137], ["Hf", 0.162, 0.0163, 0.819], ["O", 0.8219, 0.588, 0.9091], ["O", 0.8532, 0.6743, 0.9639], ["O", 0.0183, 0.4544, 0.9131], ["Hf", 0.879, 0.0259, 0.6939], ["O", 0.6773, 0.3499, 0.9646], ["O", 0.0546, 0.5366, 0.8509], ["O", 0.3078, 0.2059, 0.8338], ["O", 0.5461, 0.6927, 0.9028], ["Sn", 0.6508, 0.7348, 0.7565], ["O", 0.0893, 0.7437, 0.9027], ["O", 0.6269, 0.3202, 0.8493], ["O", 0.0854, 0.7642, 0.7382], ["O", 0.9373, 0.8612, 0.7137], ["O", 0.6864, 0.8021, 0.8512], ["O", 0.7029, 0.9, 0.7869], ["O", 0.7309, 0.926, 0.7294], ["N", 0.6568, 0.3162, 0.667], ["Hf", 0.4925, 0.6963, 0.6898], ["O", 0.2412, 0.898, 0.8446], ["O", 0.8501, 0.1928, 0.9648], ["O", 0.5409, 0.4517, 0.9003], ["O", 0.9942, 0.4993, 0.665], ["Sn", 0.3036, 0.6155, 0.7501], ["Hf", 0.829, 0.4351, 0.9333], ["Sn", 0.9801, 0.6583, 0.775], ["Hf", 0.973, 0.8088, 0.9305], ["O", 0.5143, 0.0245, 0.9608], ["Hf", 0.6971, 0.6459, 0.882], ["O", 0.1601, 0.0085, 0.9152], ["Sn", 0.8414, 0.3236, 0.689], ["O", 0.4955, 0.5088, 0.9614], ["O", 0.0195, 0.9753, 0.7819], ["Hf", 0.67, 0.1724, 0.8706], ["N", 0.4462, 0.5934, 0.7758], ["Hf", 0.7027, 0.0444, 0.9376], ["O", 0.4895, 0.9892, 0.6627], ["Hf", 0.1186, 0.997, 0.7417], ["O", 0.8762, 0.4692, 0.7986], ["O", 0.9819, 0.9857, 0.6609], ["Hf", 0.4452, 0.1628, 0.7585], ["O", 0.1862, 0.3265, 0.6639], ["Hf", 0.4778, 0.8093, 0.8781], ["N", 0.983, 0.9793, 0.8442], ["Hf", 0.3877, 0.9003, 0.8121], ["Sn", 0.097, 0.3861, 0.8794], ["O", 0.5242, 0.4996, 0.8403], ["N", 0.8923, 0.2352, 0.8563], ["O", 0.2863, 0.9921, 0.7853], ["O", 0.8697, 0.2183, 0.7239], ["Hf", 0.9747, 0.3557, 0.8168], ["Hf", 0.6504, 0.485, 0.6939], ["O", 0.0073, 0.53, 0.9636], ["Hf", 0.6856, 0.4703, 0.8133], ["O", 0.1734, 0.329, 0.9628], ["O", 0.3062, 0.0213, 0.7206], ["Hf", 0.4304, 0.2906, 0.8694], ["Sn", 0.4014, 0.5049, 0.9226], ["O", 0.8236, 0.6306, 0.8483], ["O", 0.3319, 0.1724, 0.6648], ["O", 0.4497, 0.7808, 0.7267], ["O", 0.5669, 0.3384, 0.7827], ["O", 0.0008, 0.9857, 0.9626], ["N", 0.7708, 0.6686, 0.784], ["Sn", 0.8327, 0.8506, 0.8125], ["O", 0.6655, 0.8361, 0.6641], ["N", 0.6674, 0.9878, 0.8928], ["O", 0.3856, 0.7207, 0.8351], ["N", 0.2486, 0.321, 0.8969], ["O", 0.5375, 0.037, 0.7817], ["O", 0.2977, 0.4889, 0.7159], ["O", 0.0384, 0.7725, 0.8121], ["O", 0.8726, 0.2059, 0.7872], ["Sn", 0.8551, 0.0089, 0.8739], ["O", 0.5052, 0.5138, 0.6645], ["Hf", 0.2717, 0.294, 0.7019], ["O", 0.4791, 0.3175, 0.7131], ["O", 0.6157, 0.6312, 0.717], ["Hf", 0.1844, 0.6533, 0.9297], ["O", 0.3239, 0.1596, 0.9608], ["O", 0.5255, 0.9953, 0.8461], ["O", 0.677, 0.8748, 0.9621], ["O", 0.8483, 0.8387, 0.9021], ["Hf", 0.7225, 0.0835, 0.7567], ["Hf", 0.3475, 0.02, 0.9295], ["O", 0.181, 0.3983, 0.8281], ["O", 0.0782, 0.1357, 0.7143], ["O", 0.8421, 0.5164, 0.7133], ["Hf", 0.4673, 0.1206, 0.6905], ["O", 0.3208, 0.6512, 0.9617], ["O", 0.3395, 0.6647, 0.6618], ["O", 0.9465, 0.1277, 0.9131], ["O", 0.3695, 0.8532, 0.9116], ["N", 0.8383, 0.1568, 0.6647], ["O", 0.1888, 0.6525, 0.78], ["Hf", 0.1267, 0.1668, 0.9332], ["O", 0.2761, 0.2039, 0.7523], ["Sn", 0.3851, 0.5444, 0.8187], ["Sn", 0.9888, 0.7211, 0.6947], ["O", 0.2796, 0.5891, 0.8964], ["O", 0.4532, 0.1425, 0.8937], ["O", 0.1777, 0.834, 0.9601]]}, "definitions": "The barrier for holes is the channel's valence edge less the insulator's, and that for electrons is the insulator's conduction edge less the channel's. By our own rule, the glass's valence edge passes over one filled level for every 20 anions, which in oxides usually puts it 0.2 to 0.7 eV under the highest, and with nitrogen can put it further. Its conduction edge passes over up to as many empty levels that are spread over fewer than ten atoms.", "run_times": ["r²SCAN and HSE06 on the channel's crystal (8 atoms): 8 s on 16 vCPUs (Intel Xeon).", "melt, quench and vibrations of the glass with PET-MAD, 6 runs (105 atoms): 1,561 to 1,660 s each on 4 vCPUs (AMD EPYC).", "r²SCAN relaxation of the glass in the DFT code, 6 runs (105 atoms): 185 to 897 s each on 16 vCPUs (AMD EPYC).", "levels of the glass in the DFT code, once with HSE06 and twice with dielectric-dependent PBE0, 6 runs (105 atoms): 459 to 906 s each on 16 vCPUs (AMD EPYC, Intel Xeon).", "melt and quench of the insulator on the channel with PET-MAD, 10 runs (275 atoms): 801 to 3,476 s each on 16 vCPUs (AMD EPYC, Intel Xeon).", "r²SCAN relaxation of the stack in the DFT code, 10 runs (371 atoms): 327 to 1,186 s each on 16 vCPUs (AMD EPYC, Intel Xeon)."]}